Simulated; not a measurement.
{"series": "Responses to fields and strains: AlN with 3n Ge on cation sites and n cation vacancies, in a cell of 48 formula units, stress-free", "what_changes": "the number n", "about": "These values are gathered from the members' own records, and the series may have further members that aren't given here. A pair of members is compared in the methods that have both. The methods disagree on it if two put it in opposite orders, each by more than any stated margin, and it's otherwise too close to tell if one is within that margin. Signs are counted likewise. A percentage is null where the mean size is within the margin. Agreement between methods doesn't show that they're right.", "quantities": [{"quantity": "the wurtzite phase's static permittivity along c", "methods_and_checks": ["DFT, for one domain at 0 K, from structures that the learned potential PET-MAD proposed. Each functional has its own relaxations. Against measurements, the static permittivity of stress-free cells in r²SCAN+rVV10 had errors of −35 to +15% (9 values) in AlN and its alloys."], "members": [{"member": "n = 0 (Al48N48)", "r²SCAN+rVV10": 9.15, "r²SCAN": 9.17, "PBEsol": 9.79, "LDA": 9.53, "HSE06": 9.15}, {"member": "n = 1 (Al44Ge3N48)", "r²SCAN+rVV10": 9.9, "r²SCAN": 9.95, "PBEsol": 10.77, "LDA": 10.51, "HSE06": 10.0}, {"member": "n = 2 (Al40Ge6N48)", "r²SCAN+rVV10": 9.67, "r²SCAN": 9.68, "PBEsol": 10.42, "LDA": 10.16, "HSE06": 9.65}, {"member": "n = 3 (Al36Ge9N48)", "r²SCAN+rVV10": 10.08, "r²SCAN": 10.11, "PBEsol": 10.95, "LDA": 10.69, "HSE06": 10.13}], "agreement": {"margin": 0.05, "all methods": {"on_each_member's_sign": {"agree": 4, "disagree": 0}, "on_each_pair's_order": {"agree": 6, "disagree": 0}}, "r²SCAN against r²SCAN+rVV10": {"on_each_member's_sign": {"agree": 4, "disagree": 0}, "on_each_pair's_order": {"agree": 6, "disagree": 0}, "mean_difference": 0.0275, "mean_absolute_difference_as_percent_of_the_mean_size": 0.3, "mean_absolute_difference_in_changes_between_members_as_percent_of_their_mean_size": 4.3}, "PBEsol against r²SCAN+rVV10": {"on_each_member's_sign": {"agree": 4, "disagree": 0}, "on_each_pair's_order": {"agree": 6, "disagree": 0}, "mean_difference": 0.782, "mean_absolute_difference_as_percent_of_the_mean_size": 8.1, "mean_absolute_difference_in_changes_between_members_as_percent_of_their_mean_size": 26.8}, "LDA against r²SCAN+rVV10": {"on_each_member's_sign": {"agree": 4, "disagree": 0}, "on_each_pair's_order": {"agree": 6, "disagree": 0}, "mean_difference": 0.522, "mean_absolute_difference_as_percent_of_the_mean_size": 5.4, "mean_absolute_difference_in_changes_between_members_as_percent_of_their_mean_size": 26.8}, "HSE06 against r²SCAN+rVV10": {"on_each_member's_sign": {"agree": 4, "disagree": 0}, "on_each_pair's_order": {"agree": 6, "disagree": 0}, "mean_difference": 0.0325, "mean_absolute_difference_as_percent_of_the_mean_size": 0.4, "mean_absolute_difference_in_changes_between_members_as_percent_of_their_mean_size": 13.6}}}, {"quantity": "the wurtzite phase's e33, in C/m²", "methods_and_checks": ["DFT, for one domain at 0 K, from structures that the learned potential PET-MAD proposed. Each functional has its own relaxations. Against measurements, the constants e of stress-free cells in r²SCAN+rVV10 had errors of −13 to +24% (14 values) in AlN and its alloys."], "members": [{"member": "n = 0 (Al48N48)", "r²SCAN+rVV10": 1.51, "r²SCAN": 1.46, "PBEsol": 1.59, "LDA": 1.64, "HSE06": 1.53}, {"member": "n = 1 (Al44Ge3N48)", "r²SCAN+rVV10": 1.56, "r²SCAN": 1.51, "PBEsol": 1.65, "LDA": 1.71, "HSE06": 1.59}, {"member": "n = 2 (Al40Ge6N48)", "r²SCAN+rVV10": 1.46, "r²SCAN": 1.41, "PBEsol": 1.54, "LDA": 1.61, "HSE06": 1.48}, {"member": "n = 3 (Al36Ge9N48)", "r²SCAN+rVV10": 1.47, "r²SCAN": 1.41, "PBEsol": 1.55, "LDA": 1.62, "HSE06": 1.49}], "agreement": {"margin": 0.015, "all methods": {"on_each_member's_sign": {"agree": 4, "disagree": 0}, "on_each_pair's_order": {"agree": 5, "disagree": 0, "too_close_to_tell": 1}}, "r²SCAN against r²SCAN+rVV10": {"on_each_member's_sign": {"agree": 4, "disagree": 0}, "on_each_pair's_order": {"agree": 5, "disagree": 0, "too_close_to_tell": 1}, "mean_difference": -0.0525, "mean_absolute_difference_as_percent_of_the_mean_size": 3.5, "mean_absolute_difference_in_changes_between_members_as_percent_of_their_mean_size": 8.8}, "PBEsol against r²SCAN+rVV10": {"on_each_member's_sign": {"agree": 4, "disagree": 0}, "on_each_pair's_order": {"agree": 5, "disagree": 0, "too_close_to_tell": 1}, "mean_difference": 0.0825, "mean_absolute_difference_as_percent_of_the_mean_size": 5.5, "mean_absolute_difference_in_changes_between_members_as_percent_of_their_mean_size": 8.8}, "LDA against r²SCAN+rVV10": {"on_each_member's_sign": {"agree": 4, "disagree": 0}, "on_each_pair's_order": {"agree": 5, "disagree": 0, "too_close_to_tell": 1}, "mean_difference": 0.145, "mean_absolute_difference_as_percent_of_the_mean_size": 9.7, "mean_absolute_difference_in_changes_between_members_as_percent_of_their_mean_size": 17.6}, "HSE06 against r²SCAN+rVV10": {"on_each_member's_sign": {"agree": 4, "disagree": 0}, "on_each_pair's_order": {"agree": 5, "disagree": 0, "too_close_to_tell": 1}, "mean_difference": 0.0225, "mean_absolute_difference_as_percent_of_the_mean_size": 1.5, "mean_absolute_difference_in_changes_between_members_as_percent_of_their_mean_size": 8.8}}}, {"quantity": "the wurtzite phase's d33 with its plane clamped, in pm/V", "methods_and_checks": ["DFT, for one domain at 0 K, from structures that the learned potential PET-MAD proposed. Each functional has its own relaxations. Against measurements, the constants d of stress-free cells in r²SCAN+rVV10 had errors of −22 to +28% (9 values) in AlN and its alloys."], "members": [{"member": "n = 0 (Al48N48)", "r²SCAN+rVV10": 3.92, "r²SCAN": 3.81, "PBEsol": 4.48, "LDA": 4.43, "HSE06": 4.02}, {"member": "n = 1 (Al44Ge3N48)", "r²SCAN+rVV10": 4.25, "r²SCAN": 4.13, "PBEsol": 4.9, "LDA": 4.86, "HSE06": 4.38}, {"member": "n = 2 (Al40Ge6N48)", "r²SCAN+rVV10": 4.1, "r²SCAN": 3.96, "PBEsol": 4.73, "LDA": 4.72, "HSE06": 4.21}, {"member": "n = 3 (Al36Ge9N48)", "r²SCAN+rVV10": 4.31, "r²SCAN": 4.15, "PBEsol": 4.99, "LDA": 4.99, "HSE06": 4.42}], "agreement": {"margin": 0.05, "all methods": {"on_each_member's_sign": {"agree": 4, "disagree": 0}, "on_each_pair's_order": {"agree": 5, "disagree": 0, "too_close_to_tell": 1}}, "r²SCAN against r²SCAN+rVV10": {"on_each_member's_sign": {"agree": 4, "disagree": 0}, "on_each_pair's_order": {"agree": 5, "disagree": 0, "too_close_to_tell": 1}, "mean_difference": -0.132, "mean_absolute_difference_as_percent_of_the_mean_size": 3.2, "mean_absolute_difference_in_changes_between_members_as_percent_of_their_mean_size": 12.9}, "PBEsol against r²SCAN+rVV10": {"on_each_member's_sign": {"agree": 4, "disagree": 0}, "on_each_pair's_order": {"agree": 6, "disagree": 0}, "mean_difference": 0.63, "mean_absolute_difference_as_percent_of_the_mean_size": 15.2, "mean_absolute_difference_in_changes_between_members_as_percent_of_their_mean_size": 28.8}, "LDA against r²SCAN+rVV10": {"on_each_member's_sign": {"agree": 4, "disagree": 0}, "on_each_pair's_order": {"agree": 6, "disagree": 0}, "mean_difference": 0.605, "mean_absolute_difference_as_percent_of_the_mean_size": 14.6, "mean_absolute_difference_in_changes_between_members_as_percent_of_their_mean_size": 39.4}, "HSE06 against r²SCAN+rVV10": {"on_each_member's_sign": {"agree": 4, "disagree": 0}, "on_each_pair's_order": {"agree": 5, "disagree": 0, "too_close_to_tell": 1}, "mean_difference": 0.113, "mean_absolute_difference_as_percent_of_the_mean_size": 2.7, "mean_absolute_difference_in_changes_between_members_as_percent_of_their_mean_size": 6.8}}}, {"quantity": "the wurtzite phase's thickness coupling kt², in %", "methods_and_checks": ["DFT, for one domain at 0 K, from structures that the learned potential PET-MAD proposed. Each functional has its own relaxations. Against measurements, the coupling of stress-free cells in r²SCAN+rVV10 had errors of −4 to +94% (7 values) in AlN and its alloys."], "members": [{"member": "n = 0 (Al48N48)", "r²SCAN+rVV10": 6.8, "r²SCAN": 6.4, "PBEsol": 7.6, "LDA": 7.9, "HSE06": 7.1}, {"member": "n = 1 (Al44Ge3N48)", "r²SCAN+rVV10": 7.0, "r²SCAN": 6.6, "PBEsol": 7.8, "LDA": 8.2, "HSE06": 7.3}, {"member": "n = 2 (Al40Ge6N48)", "r²SCAN+rVV10": 6.5, "r²SCAN": 6.1, "PBEsol": 7.3, "LDA": 7.8, "HSE06": 6.8}, {"member": "n = 3 (Al36Ge9N48)", "r²SCAN+rVV10": 6.6, "r²SCAN": 6.1, "PBEsol": 7.4, "LDA": 7.8, "HSE06": 6.8}], "agreement": {"margin": 0.15, "all methods": {"on_each_member's_sign": {"agree": 4, "disagree": 0}, "on_each_pair's_order": {"agree": 3, "disagree": 0, "too_close_to_tell": 3}}, "r²SCAN against r²SCAN+rVV10": {"on_each_member's_sign": {"agree": 4, "disagree": 0}, "on_each_pair's_order": {"agree": 5, "disagree": 0, "too_close_to_tell": 1}, "mean_difference": -0.425, "mean_absolute_difference_as_percent_of_the_mean_size": 6.3, "mean_absolute_difference_in_changes_between_members_as_percent_of_their_mean_size": 17.6}, "PBEsol against r²SCAN+rVV10": {"on_each_member's_sign": {"agree": 4, "disagree": 0}, "on_each_pair's_order": {"agree": 5, "disagree": 0, "too_close_to_tell": 1}, "mean_difference": 0.8, "mean_absolute_difference_as_percent_of_the_mean_size": 11.9, "mean_absolute_difference_in_changes_between_members_as_percent_of_their_mean_size": 0.0}, "LDA against r²SCAN+rVV10": {"on_each_member's_sign": {"agree": 4, "disagree": 0}, "on_each_pair's_order": {"agree": 3, "disagree": 0, "too_close_to_tell": 3}, "mean_difference": 1.2, "mean_absolute_difference_as_percent_of_the_mean_size": 17.8, "mean_absolute_difference_in_changes_between_members_as_percent_of_their_mean_size": 35.3}, "HSE06 against r²SCAN+rVV10": {"on_each_member's_sign": {"agree": 4, "disagree": 0}, "on_each_pair's_order": {"agree": 5, "disagree": 0, "too_close_to_tell": 1}, "mean_difference": 0.275, "mean_absolute_difference_as_percent_of_the_mean_size": 4.1, "mean_absolute_difference_in_changes_between_members_as_percent_of_their_mean_size": 17.6}}}, {"quantity": "the wurtzite phase's C33, in GPa", "methods_and_checks": ["DFT, for one domain at 0 K, from structures that the learned potential PET-MAD proposed. Each functional has its own relaxations. Against measurements, the stiffness of stress-free cells in r²SCAN+rVV10 had errors of −16 to +14% (19 values) in AlN and its alloys."], "members": [{"member": "n = 0 (Al48N48)", "r²SCAN+rVV10": 384.0, "r²SCAN": 384.0, "PBEsol": 354.0, "LDA": 371.0, "HSE06": 381.0}, {"member": "n = 1 (Al44Ge3N48)", "r²SCAN+rVV10": 367.0, "r²SCAN": 367.0, "PBEsol": 337.0, "LDA": 352.0, "HSE06": 363.0}, {"member": "n = 2 (Al40Ge6N48)", "r²SCAN+rVV10": 356.0, "r²SCAN": 355.0, "PBEsol": 325.0, "LDA": 341.0, "HSE06": 352.0}, {"member": "n = 3 (Al36Ge9N48)", "r²SCAN+rVV10": 340.0, "r²SCAN": 340.0, "PBEsol": 310.0, "LDA": 324.0, "HSE06": 337.0}], "agreement": {"margin": 1.5, "all methods": {"on_each_member's_sign": {"agree": 4, "disagree": 0}, "on_each_pair's_order": {"agree": 6, "disagree": 0}}, "r²SCAN against r²SCAN+rVV10": {"on_each_member's_sign": {"agree": 4, "disagree": 0}, "on_each_pair's_order": {"agree": 6, "disagree": 0}, "mean_difference": -0.25, "mean_absolute_difference_as_percent_of_the_mean_size": 0.1, "mean_absolute_difference_in_changes_between_members_as_percent_of_their_mean_size": 2.1}, "PBEsol against r²SCAN+rVV10": {"on_each_member's_sign": {"agree": 4, "disagree": 0}, "on_each_pair's_order": {"agree": 6, "disagree": 0}, "mean_difference": -30.2, "mean_absolute_difference_as_percent_of_the_mean_size": 8.4, "mean_absolute_difference_in_changes_between_members_as_percent_of_their_mean_size": 2.1}, "LDA against r²SCAN+rVV10": {"on_each_member's_sign": {"agree": 4, "disagree": 0}, "on_each_pair's_order": {"agree": 6, "disagree": 0}, "mean_difference": -14.8, "mean_absolute_difference_as_percent_of_the_mean_size": 4.1, "mean_absolute_difference_in_changes_between_members_as_percent_of_their_mean_size": 6.3}, "HSE06 against r²SCAN+rVV10": {"on_each_member's_sign": {"agree": 4, "disagree": 0}, "on_each_pair's_order": {"agree": 6, "disagree": 0}, "mean_difference": -3.5, "mean_absolute_difference_as_percent_of_the_mean_size": 1.0, "mean_absolute_difference_in_changes_between_members_as_percent_of_their_mean_size": 2.8}}}]}